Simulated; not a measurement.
{"formula": "Mg2SiO4", "space_group": "Pnma", "property": "the gap and the moments in a hybrid functional", "method": {"name": "a hybrid functional, starting from the crystal as relaxed in r²SCAN", "program": "dft", "settings": {"hybrid": "B3LYP"}, "run_in": "B3LYP", "as_run": ["The DFT code calculated the crystal as relaxed in r²SCAN, with no atom moved, in B3LYP, which has 20% exact exchange at every range, with parameters fitted to molecules."], "in_general": "Bands and any moments are made self-consistent in the hybrid from the ground state's magnetic order, with atoms held and without spin–orbit coupling. The less a crystal screens, the more exact exchange it needs. In our tests against 125 nonmagnetic solids' measured gaps, HSE06 was mostly nearer where PBE0 gave under 5 eV, which averaged 0.5 too wide. PBE0 was nearer above. Beyond 6.5 eV both fell short. The DFT code gives the levels and the moments, and our own scripts find the band edges among them."}, "notes": ["The DFT code calculated the crystal as relaxed in r²SCAN, with no atom moved, in B3LYP, which has 20% exact exchange at every range, with parameters fitted to molecules."], "structure": {"cell": {"a": 10.183, "b": 5.974, "c": 4.752}, "sites": [["Mg", "4a", 0, 0, 0], ["Mg", "4c", 0.2233, 0.25, 0.4911], ["Si", "4c", 0.4062, 0.25, 0.9259], ["O", "4c", 0.0535, 0.25, 0.722], ["O", "4c", 0.4084, 0.25, 0.266], ["O", "8d", 0.163, 0.5326, 0.2765]], "relaxed_in": "r²SCAN", "starting_structure": "a measured one from the Crystallography Open Database"}, "values": {"band_gap_by_B3LYP_in_eV": 7.13}, "notes_on_the_results": {"notes": ["Band gap (B3LYP): 7.13 eV, direct, at Γ. r²SCAN's own gap is 5.66 eV, and direct."]}, "run_times": {"this_calculation": ["B3LYP single point with band energies (28 atoms, 16 k-points, bands at 4 k-points): 99 s on 16 vCPUs (Intel Xeon)."]}}